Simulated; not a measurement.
{"formula": "MnOs2O8", "space_group": "P-1", "property": "altermagnetism and spin splitting", "method": {"name": "r²SCAN+rVV10", "program": "dft", "known_error": "Its classing of a given order agreed with a second analysis for all 137 antiferromagnets in our tests, so it is as sure as the calculated order and structure."}, "notes": ["These values belong to the calculated collinear order, which may well not be the real one, and another order would have others.", "The values leave out spin–orbit coupling.", "The remaining notes are on the crystal's structure and ground state.", "The crystal's structure is within 0.1 Å of space group C2/m.", "Without a U, the gap in r²SCAN+rVV10 of a compound with moments on an open d shell can be several times too narrow.", "r²SCAN+rVV10 can choose the wrong magnetic order, or give one to a crystal that really has none."], "caution": "The crystal's structure or ground state is in some doubt; see the notes after the results.", "values": {"is_altermagnet": false, "largest_spin_moment_within_a_sphere_μB": 3.55}, "structure": {"cell": {"a": 5.27, "b": 5.331, "c": 5.371, "alpha": 68.13, "beta": 85, "gamma": 84.95}, "sites": [["Mn", "1a", 0, 0, 0], ["Os", "2i", 0.2958, 0.6433, 0.6379], ["O", "2i", 0.1579, 0.3608, 0.8784], ["O", "2i", 0.1633, 0.8897, 0.3571], ["O", "2i", 0.2978, 0.8443, 0.8433], ["O", "2i", 0.36, 0.4027, 0.3995]], "relaxed_in": "r²SCAN+rVV10", "starting_structure": "a calculated one from the Open Quantum Materials Database"}, "ground_state": {"method": "r²SCAN+rVV10", "program": "dft", "energy_above_hull_meV_per_atom": 147, "magnetic_order": "antiferromagnetic", "kind_of_order_is_decided_in_this_method": false}, "notes_on_the_results": {"notes": ["In the calculated order, spins are parallel out to 5.33 Å, and opposed in all of the Mn–Mn pairs at 5.37 Å and in all at 6.00 Å. The real crystal's pattern can be another.", "It isn't an altermagnet, since a translation takes one spin's atoms to the other's, which makes the two spins' bands the same at every k-point. None of the orders that were searched is one.", "The remaining notes are on the crystal's structure and ground state.", "The crystal's relaxation began in space group P-3 with 11 atoms in the primitive cell, and didn't keep that symmetry.", "The magnetic order is undecided, since the states that were compared may fill their orbitals differently."]}}